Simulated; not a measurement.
{"material": "amorphous Al₀.₇Zn₀.₃O₁.₃₅ on 4H-SiC", "family": "amorphous insulators on GaN and silicon carbide", "design": {"channel": "4H-SiC", "host": "Al", "guest": "Zn", "share": 0.3, "nitrogen": 0}, "what": "one periodic stack of amorphous Al₀.₇Zn₀.₃O₁.₃₅ and 4H-SiC(0001), with two interfaces", "formula": "Al36Zn15C120H24O81Si120", "method": "Quenched from the melt with the learned potential PET-MAD, and partly relaxed in r²SCAN with the channel's inner planes held. The barriers use this stack's line-up, HSE06 edges for the channel, and dielectric-dependent PBE0 edges for the vibrating glass. The channel is two mirrored halves, whose backs are capped with hydrogen and face each other across a gap.", "check_against_measurements": {"summary": "Barriers for holes were compared with 18 photoemission values from three groups, mostly of simple oxides on GaN. A change of insulator within one group's values was 0.63 eV off, against 1.03 eV for predicting no change, but among the metal oxides alone it was hardly better than predicting no change. Barriers for electrons failed the same check (1.6 eV off, no better than no change), and oxynitrides, the interface's own dipole and the other properties are unchecked.", "properties": {"barrier for holes": {"bar": "missed, with an error in a change of 0.63 eV, where 0.5 was allowed and predicting no change gives 1.03", "least_change_taken_as_resolved": "0.65 eV"}}, "failed": {"barrier for electrons": "an error in a change of 1.63 eV, against a bar of 0.50 and 1.60 for predicting no change"}}, "known_limit": "Against 12 measured cases on GaN and SiC, ten of this method's conduction edges were within about 0.8 eV, as often high as low. MgO's was about 3 eV too low, and that of an oxide of Al and Ti 1.5 eV too high. So a change in the barrier for electrons between insulators was no better than predicting none.", "caveats": ["By our own rule, a cell is partly crystallised if its cations' strongest Bragg peak is over half a perfect crystal's. Glassy ones have 0.15 to 0.4 of it, and some lie between.", "The hybrid's gaps of these glasses can miss those of real films by about 2 eV either way. Silica's is 9.9 eV against a measured 8.9 (Afanas'ev and Stesmans, 2000), and MgO's barriers on GaN are 2.3 eV for holes and 0.1 for electrons, against a measured 1.2 and 2.8 (Supardan and colleagues, 2019)."], "against_photoemission": "This very pair wasn't compared. In the check's Al₂O₃ on 4H-SiC, the insulator's conduction edge over the channel's valence edge is 0.82 eV below one group's measured value, and the barrier for holes is 0.71 eV above one group's measured value. This design may miss by another amount.", "quench_ps": 13.8, "partly_crystallised": false, "strongest_bragg_peak_of_the_cations": 0.191, "barriers_ev": {"electrons": -0.286, "holes": 3.198}, "r2scan_gap_at_one_k_point_ev": 1.743, "largest_force_left_ev_angstrom": 0.066, "structure_from_learned_potential": {"lattice_angstrom": [[9.228, 5.328, 0.0], [-9.228, 5.328, 0.0], [0.0, 0.0, 45.398]], "sites_fractional": [["Si", 0.9978, 0.5051, 0.603], ["Si", 0.1689, 0.8399, 0.6035], ["Si", 0.0034, 0.0114, 0.6057], ["Si", 0.1688, 0.3417, 0.605], ["Si", 0.3378, 0.673, 0.6042], ["Si", 0.3326, 0.1696, 0.6068], ["Si", 0.5058, 0.5079, 0.6046], ["Si", 0.672, 0.8426, 0.6021], ["Si", 0.5021, 0.0051, 0.6042], ["Si", 0.6642, 0.3362, 0.6046], ["Si", 0.8347, 0.6737, 0.6013], ["Si", 0.8352, 0.1711, 0.6034], ["C", 0.169, 0.6708, 0.5904], ["C", 0.3354, 0.0046, 0.5905], ["C", 0.1691, 0.1745, 0.591], ["C", 0.337, 0.5064, 0.5909], ["C", 0.5015, 0.8381, 0.5899], ["C", 0.4987, 0.3372, 0.5909], ["C", 0.669, 0.6729, 0.5888], ["C", 0.8373, 0.007, 0.5892], ["C", 0.6673, 0.1705, 0.5901], ["C", 0.8318, 0.5039, 0.5894], ["C", 0.0028, 0.8415, 0.5901], ["C", 0.0012, 0.3394, 0.5903], ["Si", 0.1674, 0.6673, 0.5484], ["Si", 0.3337, 0.0011, 0.5487], ["Si", 0.1672, 0.168, 0.5492], ["Si", 0.3339, 0.5007, 0.5487], ["Si", 0.4998, 0.8339, 0.5482], ["Si", 0.4991, 0.3335, 0.5491], ["Si", 0.6668, 0.6672, 0.5477], ["Si", 0.8345, 0.0013, 0.5481], ["Si", 0.6664, 0.167, 0.5485], ["Si", 0.8326, 0.5001, 0.548], ["Si", 0.0007, 0.8354, 0.5483], ["Si", 0.0002, 0.3341, 0.5484], ["C", 0.1667, 0.5, 0.5344], ["C", 0.3333, 0.8333, 0.5344], ["C", 0.1667, 1.0, 0.5344], ["C", 0.3333, 0.3333, 0.5344], ["C", 0.5, 0.6667, 0.5344], ["C", 0.5, 0.1667, 0.5344], ["C", 0.6667, 0.5, 0.5344], ["C", 0.8333, 0.8333, 0.5344], ["C", 0.6667, 1.0, 0.5344], ["C", 0.8333, 0.3333, 0.5344], ["C", 0.0, 0.6667, 0.5344], ["C", 0.0, 0.1667, 0.5344], ["Si", 0.1667, 0.5, 0.4927], ["Si", 0.3333, 0.8333, 0.4927], ["Si", 0.1667, 1.0, 0.4927], ["Si", 0.3333, 0.3333, 0.4927], ["Si", 0.5, 0.6667, 0.4927], ["Si", 0.5, 0.1667, 0.4927], ["Si", 0.6667, 0.5, 0.4927], ["Si", 0.8333, 0.8333, 0.4927], ["Si", 0.6667, 1.0, 0.4927], ["Si", 0.8333, 0.3333, 0.4927], ["Si", 0.0, 0.6667, 0.4927], ["Si", 0.0, 0.1667, 0.4927], ["C", 0.1667, 0.6667, 0.4788], ["C", 0.3333, 0.0, 0.4788], ["C", 0.1667, 0.1667, 0.4788], ["C", 0.3333, 0.5, 0.4788], ["C", 0.5, 0.8333, 0.4788], ["C", 0.5, 0.3333, 0.4788], ["C", 0.6667, 0.6667, 0.4788], ["C", 0.8333, 0.0, 0.4788], ["C", 0.6667, 0.1667, 0.4788], ["C", 0.8333, 0.5, 0.4788], ["C", 0.0, 0.8333, 0.4788], ["C", 0.0, 0.3333, 0.4788], ["Si", 0.1667, 0.6667, 0.4372], ["Si", 0.3333, 0.0, 0.4372], ["Si", 0.1667, 0.1667, 0.4372], ["Si", 0.3333, 0.5, 0.4372], ["Si", 0.5, 0.8333, 0.4372], ["Si", 0.5, 0.3333, 0.4372], ["Si", 0.6667, 0.6667, 0.4372], ["Si", 0.8333, 0.0, 0.4372], ["Si", 0.6667, 0.1667, 0.4372], ["Si", 0.8333, 0.5, 0.4372], ["Si", 0.0, 0.8333, 0.4372], ["Si", 0.0, 0.3333, 0.4372], ["C", 1.0, 0.5, 0.4235], ["C", 0.1667, 0.8333, 0.4235], ["C", 0.0, 0.0, 0.4235], ["C", 0.1667, 0.3333, 0.4235], ["C", 0.3333, 0.6667, 0.4235], ["C", 0.3333, 0.1667, 0.4235], ["C", 0.5, 0.5, 0.4235], ["C", 0.6667, 0.8333, 0.4235], ["C", 0.5, 1.0, 0.4235], ["C", 0.6667, 0.3333, 0.4235], ["C", 0.8333, 0.6667, 0.4235], ["C", 0.8333, 0.1667, 0.4235], ["Si", 1.0, 0.5, 0.3818], ["Si", 0.1667, 0.8333, 0.3818], ["Si", 0.0, 0.0, 0.3818], ["Si", 0.1667, 0.3333, 0.3818], ["Si", 0.3333, 0.6667, 0.3818], ["Si", 0.3333, 0.1667, 0.3818], ["Si", 0.5, 0.5, 0.3818], ["Si", 0.6667, 0.8333, 0.3818], ["Si", 0.5, 1.0, 0.3818], ["Si", 0.6667, 0.3333, 0.3818], ["Si", 0.8333, 0.6667, 0.3818], ["Si", 0.8333, 0.1667, 0.3818], ["C", 0.1667, 0.6667, 0.3679], ["C", 0.3333, 0.0, 0.3679], ["C", 0.1667, 0.1667, 0.3679], ["C", 0.3333, 0.5, 0.3679], ["C", 0.5, 0.8333, 0.3679], ["C", 0.5, 0.3333, 0.3679], ["C", 0.6667, 0.6667, 0.3679], ["C", 0.8333, 0.0, 0.3679], ["C", 0.6667, 0.1667, 0.3679], ["C", 0.8333, 0.5, 0.3679], ["C", 0.0, 0.8333, 0.3679], ["C", 0.0, 0.3333, 0.3679], ["H", 0.1667, 0.6667, 0.3443], ["H", 0.3333, 0.0, 0.3443], ["H", 0.1667, 0.1667, 0.3443], ["H", 0.3333, 0.5, 0.3443], ["H", 0.5, 0.8333, 0.3443], ["H", 0.5, 0.3333, 0.3443], ["H", 0.6667, 0.6667, 0.3443], ["H", 0.8333, 0.0, 0.3443], ["H", 0.6667, 0.1667, 0.3443], ["H", 0.8333, 0.5, 0.3443], ["H", 0.0, 0.8333, 0.3443], ["H", 0.0, 0.3333, 0.3443], ["Si", 0.9982, 0.5, 0.0016], ["Si", 0.1649, 0.8355, 0.0002], ["Si", 0.0014, 0.0014, 0.0005], ["Si", 0.1658, 0.3284, 0.0005], ["Si", 0.3287, 0.6632, 0.9998], ["Si", 0.3349, 0.1714, 0.9998], ["Si", 0.5048, 0.5098, 0.9983], ["Si", 0.6675, 0.8346, 0.9995], ["Si", 0.5003, 0.9996, 0.9991], ["Si", 0.6659, 0.34, 0.9991], ["Si", 0.8364, 0.6692, 0.001], ["Si", 0.8329, 0.1684, 0.0002], ["C", 0.1654, 0.6682, 0.0142], ["C", 0.3353, 0.0019, 0.0128], ["C", 0.1667, 0.1657, 0.0148], ["C", 0.3324, 0.499, 0.013], ["C", 0.4988, 0.8321, 0.013], ["C", 0.5008, 0.3391, 0.013], ["C", 0.6706, 0.6716, 0.0139], ["C", 0.8333, 0.001, 0.0136], ["C", 0.6646, 0.1695, 0.0128], ["C", 0.8326, 0.5011, 0.0145], ["C", 0.0004, 0.8354, 0.0144], ["C", 0.0008, 0.3336, 0.0139], ["Si", 0.1666, 0.6671, 0.0556], ["Si", 0.334, 0.0004, 0.055], ["Si", 0.1667, 0.1666, 0.0558], ["Si", 0.3334, 0.4997, 0.055], ["Si", 0.4997, 0.833, 0.0551], ["Si", 0.5002, 0.3347, 0.0549], ["Si", 0.6673, 0.6677, 0.0554], ["Si", 0.8333, 0.9998, 0.0553], ["Si", 0.6658, 0.1672, 0.055], ["Si", 0.8328, 0.5, 0.0558], ["Si", 0.0, 0.8337, 0.0557], ["Si", 0.0003, 0.3332, 0.0556], ["C", 0.1667, 0.5, 0.0692], ["C", 0.3333, 0.8333, 0.0692], ["C", 0.1667, 1.0, 0.0692], ["C", 0.3333, 0.3333, 0.0692], ["C", 0.5, 0.6667, 0.0692], ["C", 0.5, 0.1667, 0.0692], ["C", 0.6667, 0.5, 0.0692], ["C", 0.8333, 0.8333, 0.0692], ["C", 0.6667, 1.0, 0.0692], ["C", 0.8333, 0.3333, 0.0692], ["C", 0.0, 0.6667, 0.0692], ["C", 0.0, 0.1667, 0.0692], ["Si", 0.1667, 0.5, 0.1109], ["Si", 0.3333, 0.8333, 0.1109], ["Si", 0.1667, 1.0, 0.1109], ["Si", 0.3333, 0.3333, 0.1109], ["Si", 0.5, 0.6667, 0.1109], ["Si", 0.5, 0.1667, 0.1109], ["Si", 0.6667, 0.5, 0.1109], ["Si", 0.8333, 0.8333, 0.1109], ["Si", 0.6667, 1.0, 0.1109], ["Si", 0.8333, 0.3333, 0.1109], ["Si", 0.0, 0.6667, 0.1109], ["Si", 0.0, 0.1667, 0.1109], ["C", 0.1667, 0.6667, 0.1248], ["C", 0.3333, 0.0, 0.1248], ["C", 0.1667, 0.1667, 0.1248], ["C", 0.3333, 0.5, 0.1248], ["C", 0.5, 0.8333, 0.1248], ["C", 0.5, 0.3333, 0.1248], ["C", 0.6667, 0.6667, 0.1248], ["C", 0.8333, 0.0, 0.1248], ["C", 0.6667, 0.1667, 0.1248], ["C", 0.8333, 0.5, 0.1248], ["C", 0.0, 0.8333, 0.1248], ["C", 0.0, 0.3333, 0.1248], ["Si", 0.1667, 0.6667, 0.1664], ["Si", 0.3333, 0.0, 0.1664], ["Si", 0.1667, 0.1667, 0.1664], ["Si", 0.3333, 0.5, 0.1664], ["Si", 0.5, 0.8333, 0.1664], ["Si", 0.5, 0.3333, 0.1664], ["Si", 0.6667, 0.6667, 0.1664], ["Si", 0.8333, 0.0, 0.1664], ["Si", 0.6667, 0.1667, 0.1664], ["Si", 0.8333, 0.5, 0.1664], ["Si", 0.0, 0.8333, 0.1664], ["Si", 0.0, 0.3333, 0.1664], ["C", 1.0, 0.5, 0.1801], ["C", 0.1667, 0.8333, 0.1801], ["C", 0.0, 0.0, 0.1801], ["C", 0.1667, 0.3333, 0.1801], ["C", 0.3333, 0.6667, 0.1801], ["C", 0.3333, 0.1667, 0.1801], ["C", 0.5, 0.5, 0.1801], ["C", 0.6667, 0.8333, 0.1801], ["C", 0.5, 1.0, 0.1801], ["C", 0.6667, 0.3333, 0.1801], ["C", 0.8333, 0.6667, 0.1801], ["C", 0.8333, 0.1667, 0.1801], ["Si", 1.0, 0.5, 0.2218], ["Si", 0.1667, 0.8333, 0.2218], ["Si", 0.0, 0.0, 0.2218], ["Si", 0.1667, 0.3333, 0.2218], ["Si", 0.3333, 0.6667, 0.2218], ["Si", 0.3333, 0.1667, 0.2218], ["Si", 0.5, 0.5, 0.2218], ["Si", 0.6667, 0.8333, 0.2218], ["Si", 0.5, 1.0, 0.2218], ["Si", 0.6667, 0.3333, 0.2218], ["Si", 0.8333, 0.6667, 0.2218], ["Si", 0.8333, 0.1667, 0.2218], ["C", 0.1667, 0.6667, 0.2357], ["C", 0.3333, 0.0, 0.2357], ["C", 0.1667, 0.1667, 0.2357], ["C", 0.3333, 0.5, 0.2357], ["C", 0.5, 0.8333, 0.2357], ["C", 0.5, 0.3333, 0.2357], ["C", 0.6667, 0.6667, 0.2357], ["C", 0.8333, 0.0, 0.2357], ["C", 0.6667, 0.1667, 0.2357], ["C", 0.8333, 0.5, 0.2357], ["C", 0.0, 0.8333, 0.2357], ["C", 0.0, 0.3333, 0.2357], ["H", 0.1667, 0.6667, 0.2593], ["H", 0.3333, 0.0, 0.2593], ["H", 0.1667, 0.1667, 0.2593], ["H", 0.3333, 0.5, 0.2593], ["H", 0.5, 0.8333, 0.2593], ["H", 0.5, 0.3333, 0.2593], ["H", 0.6667, 0.6667, 0.2593], ["H", 0.8333, 0.0, 0.2593], ["H", 0.6667, 0.1667, 0.2593], ["H", 0.8333, 0.5, 0.2593], ["H", 0.0, 0.8333, 0.2593], ["H", 0.0, 0.3333, 0.2593], ["O", 0.2474, 0.4624, 0.7489], ["O", 0.5377, 0.692, 0.9071], ["O", 0.5803, 0.5547, 0.7822], ["Al", 0.794, 0.4767, 0.7284], ["O", 0.0024, 0.1551, 0.8761], ["Al", 0.0058, 0.835, 0.9383], ["O", 0.8368, 0.816, 0.9207], ["O", 0.0529, 0.6504, 0.8617], ["Zn", 0.2688, 0.024, 0.6747], ["Zn", 0.9608, 0.3124, 0.8004], ["Al", 0.7352, 0.1747, 0.755], ["O", 0.73, 0.0495, 0.91], ["O", 0.3751, 0.4946, 0.6915], ["O", 0.0532, 0.2105, 0.8171], ["O", 0.277, 0.7255, 0.9059], ["O", 0.0777, 0.4348, 0.905], ["O", 0.5078, 0.9857, 0.9617], ["Zn", 0.1474, 0.4718, 0.9468], ["O", 0.3197, 0.4381, 0.804], ["Al", 0.0242, 0.0777, 0.6782], ["Zn", 0.6003, 0.5754, 0.8812], ["Zn", 0.9796, 0.1026, 0.7366], ["Al", 0.7033, 0.1332, 0.83], ["Al", 0.9242, 0.7918, 0.8074], ["O", 0.8402, 0.1702, 0.6391], ["O", 0.5303, 0.5397, 0.6401], ["O", 0.7878, 0.3856, 0.9144], ["Zn", 0.315, 0.8242, 0.9444], ["Al", 0.4249, 0.5722, 0.7702], ["Al", 0.6828, 0.8783, 0.715], ["O", 0.1692, 0.3654, 0.6408], ["Zn", 0.9489, 0.3664, 0.6699], ["O", 0.9739, 0.507, 0.7302], ["O", 0.527, 0.5485, 0.9638], ["O", 0.9343, 0.2542, 0.7529], ["Al", 0.3897, 0.6743, 0.8882], ["O", 0.1575, 0.8381, 0.964], ["O", 0.1566, 0.308, 0.9639], ["O", 0.992, 0.6826, 0.6916], ["O", 0.7631, 0.0048, 0.8381], ["O", 0.2952, 0.4889, 0.8681], ["Al", 0.6263, 0.2844, 0.6762], ["O", 0.114, 0.2325, 0.703], ["O", 0.2908, 0.1369, 0.8049], ["O", 0.1457, 0.9977, 0.9188], ["O", 0.6681, 0.8432, 0.9622], ["O", 0.6823, 0.4445, 0.6971], ["Al", 0.4198, 0.8456, 0.6649], ["Al", 0.6837, 0.6967, 0.654], ["O", 0.2392, 0.8038, 0.8135], ["O", 0.7562, 0.2317, 0.6856], ["Zn", 0.8841, 0.4918, 0.8434], ["O", 0.6813, 0.8453, 0.638], ["O", 0.4294, 0.7491, 0.8526], ["Al", 0.7185, 0.7204, 0.7595], ["O", 0.6614, 0.3344, 0.6397], ["O", 0.1374, 0.522, 0.6873], ["O", 0.9862, 0.5206, 0.6392], ["Al", 0.1525, 0.3319, 0.8876], ["O", 0.3632, 0.0561, 0.7511], ["O", 0.4489, 0.7156, 0.8008], ["Al", 0.1333, 0.6649, 0.7087], ["Al", 0.6281, 0.503, 0.8149], ["O", 0.2916, 0.0584, 0.8612], ["Al", 0.1758, 0.1577, 0.9451], ["O", 0.6458, 0.5231, 0.9166], ["O", 0.8197, 0.1556, 0.9648], ["O", 0.4717, 0.199, 0.9081], ["O", 0.4661, 0.1565, 0.6952], ["O", 0.3458, 0.6793, 0.6425], ["O", 0.222, 0.7317, 0.7459], ["Al", 0.2121, 0.0262, 0.7718], ["O", 0.5736, 0.6032, 0.841], ["O", 0.8139, 0.2896, 0.8519], ["Zn", 0.1433, 0.8576, 0.8498], ["Al", 0.4194, 0.1508, 0.8318], ["Zn", 0.9134, 0.7979, 0.7104], ["Al", 0.9545, 0.0642, 0.8412], ["Al", 0.3889, 0.5705, 0.833], ["O", 0.6694, 0.2957, 0.7449], ["O", 0.2967, 0.829, 0.6927], ["O", 0.8508, 0.67, 0.9644], ["O", 0.0059, 0.0244, 0.6411], ["O", 0.0694, 0.8383, 0.7812], ["O", 0.3286, 0.1808, 0.9644], ["Zn", 0.8137, 0.2444, 0.8946], ["Al", 0.8642, 0.5213, 0.9434], ["O", 0.2398, 0.2602, 0.9096], ["O", 0.9976, 0.6691, 0.9213], ["O", 0.5079, 0.0359, 0.8288], ["O", 0.5059, 0.9952, 0.6406], ["O", 0.5548, 0.3319, 0.8308], ["Zn", 0.5635, 0.5356, 0.7068], ["Al", 0.6487, 0.6802, 0.937], ["O", 0.0185, 0.0033, 0.9641], ["O", 0.7906, 0.8187, 0.7932], ["O", 0.988, 0.4915, 0.9654], ["O", 0.0886, 0.9736, 0.6959], ["Al", 0.7277, 0.0634, 0.6689], ["O", 0.7059, 0.7308, 0.6916], ["Al", 0.2762, 0.3643, 0.7187], ["O", 0.8299, 0.8938, 0.7386], ["Al", 0.2106, 0.2492, 0.7967], ["O", 0.5536, 0.6964, 0.7417], ["O", 0.3269, 0.1571, 0.6418], ["O", 0.0625, 0.5172, 0.7871], ["Al", 0.1421, 0.7113, 0.7809], ["O", 0.99, 0.9155, 0.8376], ["O", 0.5757, 0.9028, 0.6864], ["Al", 0.4803, 0.2222, 0.7316], ["Al", 0.994, 0.6809, 0.6541], ["Zn", 0.6561, 0.8124, 0.8207], ["O", 0.7526, 0.194, 0.7944], ["Zn", 0.4162, 0.9172, 0.7304], ["Al", 0.678, 0.0091, 0.9468], ["O", 0.3082, 0.653, 0.9638], ["O", 0.8459, 0.0297, 0.6912], ["O", 0.1552, 0.8267, 0.6397], ["O", 0.8364, 0.6809, 0.6389], ["Al", 0.6081, 0.3439, 0.925], ["Al", 0.2677, 0.5103, 0.6648], ["Al", 0.2949, 0.1242, 0.8973], ["Zn", 0.8701, 0.987, 0.9028], ["O", 0.8059, 0.6338, 0.7435], ["Al", 0.0693, 0.4442, 0.7508], ["O", 0.679, 0.3702, 0.963], ["Al", 0.4103, 0.8416, 0.8223], ["Al", 0.0892, 0.6144, 0.8972], ["O", 0.8245, 0.602, 0.8187], ["O", 0.1411, 0.1421, 0.7641], ["O", 0.4208, 0.3487, 0.7339], ["O", 0.6274, 0.9984, 0.7406]]}, "structure_after_r2scan": {"lattice_angstrom": [[9.228, 5.328, 0.0], [-9.228, 5.328, 0.0], [0.0, 0.0, 45.398]], "sites_fractional": [["Si", 0.9964, 0.5008, 0.6029], ["Si", 0.1675, 0.8357, 0.6036], ["Si", 0.0022, 0.0071, 0.6052], ["Si", 0.1674, 0.3367, 0.6043], ["Si", 0.3348, 0.667, 0.604], ["Si", 0.332, 0.1666, 0.6064], ["Si", 0.5041, 0.5043, 0.6042], ["Si", 0.6712, 0.8393, 0.602], ["Si", 0.5014, 0.0004, 0.6043], ["Si", 0.6626, 0.3321, 0.6045], ["Si", 0.834, 0.6699, 0.6013], ["Si", 0.8345, 0.1674, 0.6032], ["C", 0.1676, 0.6673, 0.5904], ["C", 0.3347, 0.0009, 0.5909], ["C", 0.1682, 0.1705, 0.5907], ["C", 0.3355, 0.5024, 0.5905], ["C", 0.4999, 0.8337, 0.5901], ["C", 0.498, 0.3343, 0.5909], ["C", 0.6687, 0.6703, 0.5889], ["C", 0.8361, 0.0035, 0.589], ["C", 0.6663, 0.1669, 0.5903], ["C", 0.8304, 0.5003, 0.5895], ["C", 0.002, 0.8379, 0.5901], ["C", 1.0, 0.3358, 0.5902], ["Si", 0.1671, 0.6667, 0.5484], ["Si", 0.3337, 0.0003, 0.5488], ["Si", 0.1671, 0.1674, 0.549], ["Si", 0.3337, 0.5001, 0.5486], ["Si", 0.4996, 0.8332, 0.5483], ["Si", 0.499, 0.3332, 0.549], ["Si", 0.667, 0.6671, 0.5477], ["Si", 0.8343, 0.0007, 0.548], ["Si", 0.6661, 0.1664, 0.5486], ["Si", 0.8322, 0.4995, 0.5481], ["Si", 0.0006, 0.8348, 0.5483], ["Si", 0.9998, 0.3335, 0.5484], ["C", 0.1667, 0.5, 0.5344], ["C", 0.3333, 0.8333, 0.5344], ["C", 0.1667, 1.0, 0.5344], ["C", 0.3333, 0.3333, 0.5344], ["C", 0.5, 0.6667, 0.5344], ["C", 0.5, 0.1667, 0.5344], ["C", 0.6667, 0.5, 0.5344], ["C", 0.8333, 0.8333, 0.5344], ["C", 0.6667, 1.0, 0.5344], ["C", 0.8333, 0.3333, 0.5344], ["C", 0.0, 0.6667, 0.5344], ["C", 0.0, 0.1667, 0.5344], ["Si", 0.1667, 0.5, 0.4927], ["Si", 0.3333, 0.8333, 0.4927], ["Si", 0.1667, 1.0, 0.4927], ["Si", 0.3333, 0.3333, 0.4927], ["Si", 0.5, 0.6667, 0.4927], ["Si", 0.5, 0.1667, 0.4927], ["Si", 0.6667, 0.5, 0.4927], ["Si", 0.8333, 0.8333, 0.4927], ["Si", 0.6667, 1.0, 0.4927], ["Si", 0.8333, 0.3333, 0.4927], ["Si", 0.0, 0.6667, 0.4927], ["Si", 0.0, 0.1667, 0.4927], ["C", 0.1667, 0.6667, 0.4788], ["C", 0.3333, 0.0, 0.4788], ["C", 0.1667, 0.1667, 0.4788], ["C", 0.3333, 0.5, 0.4788], ["C", 0.5, 0.8333, 0.4788], ["C", 0.5, 0.3333, 0.4788], ["C", 0.6667, 0.6667, 0.4788], ["C", 0.8333, 0.0, 0.4788], ["C", 0.6667, 0.1667, 0.4788], ["C", 0.8333, 0.5, 0.4788], ["C", 0.0, 0.8333, 0.4788], ["C", 0.0, 0.3333, 0.4788], ["Si", 0.1667, 0.6667, 0.4372], ["Si", 0.3333, 0.0, 0.4372], ["Si", 0.1667, 0.1667, 0.4372], ["Si", 0.3333, 0.5, 0.4372], ["Si", 0.5, 0.8333, 0.4372], ["Si", 0.5, 0.3333, 0.4372], ["Si", 0.6667, 0.6667, 0.4372], ["Si", 0.8333, 0.0, 0.4372], ["Si", 0.6667, 0.1667, 0.4372], ["Si", 0.8333, 0.5, 0.4372], ["Si", 0.0, 0.8333, 0.4372], ["Si", 0.0, 0.3333, 0.4372], ["C", 1.0, 0.5, 0.4235], ["C", 0.1667, 0.8333, 0.4235], ["C", 0.0, 0.0, 0.4235], ["C", 0.1667, 0.3333, 0.4235], ["C", 0.3333, 0.6667, 0.4235], ["C", 0.3333, 0.1667, 0.4235], ["C", 0.5, 0.5, 0.4235], ["C", 0.6667, 0.8333, 0.4235], ["C", 0.5, 1.0, 0.4235], ["C", 0.6667, 0.3333, 0.4235], ["C", 0.8333, 0.6667, 0.4235], ["C", 0.8333, 0.1667, 0.4235], ["Si", 1.0, 0.5, 0.3818], ["Si", 0.1667, 0.8333, 0.3818], ["Si", 0.0, 0.0, 0.3818], ["Si", 0.1667, 0.3333, 0.3818], ["Si", 0.3333, 0.6667, 0.3818], ["Si", 0.3333, 0.1667, 0.3818], ["Si", 0.5, 0.5, 0.3818], ["Si", 0.6667, 0.8333, 0.3818], ["Si", 0.5, 1.0, 0.3818], ["Si", 0.6667, 0.3333, 0.3818], ["Si", 0.8333, 0.6667, 0.3818], ["Si", 0.8333, 0.1667, 0.3818], ["C", 0.1667, 0.6667, 0.3679], ["C", 0.3333, 0.0, 0.3679], ["C", 0.1667, 0.1667, 0.3679], ["C", 0.3333, 0.5, 0.3679], ["C", 0.5, 0.8333, 0.3679], ["C", 0.5, 0.3333, 0.3679], ["C", 0.6667, 0.6667, 0.3679], ["C", 0.8333, 0.0, 0.3679], ["C", 0.6667, 0.1667, 0.3679], ["C", 0.8333, 0.5, 0.3679], ["C", 0.0, 0.8333, 0.3679], ["C", 0.0, 0.3333, 0.3679], ["H", 0.1667, 0.6667, 0.3443], ["H", 0.3333, 0.0, 0.3443], ["H", 0.1667, 0.1667, 0.3443], ["H", 0.3333, 0.5, 0.3443], ["H", 0.5, 0.8333, 0.3443], ["H", 0.5, 0.3333, 0.3443], ["H", 0.6667, 0.6667, 0.3443], ["H", 0.8333, 0.0, 0.3443], ["H", 0.6667, 0.1667, 0.3443], ["H", 0.8333, 0.5, 0.3443], ["H", 0.0, 0.8333, 0.3443], ["H", 0.0, 0.3333, 0.3443], ["Si", 0.997, 0.4958, 0.0014], ["Si", 0.1636, 0.8309, 0.0001], ["Si", 0.9999, 0.9968, 0.0005], ["Si", 0.1647, 0.3237, 0.0004], ["Si", 0.3271, 0.6585, 0.9997], ["Si", 0.3339, 0.1668, 0.9997], ["Si", 0.5032, 0.5047, 0.9984], ["Si", 0.6659, 0.8299, 0.9996], ["Si", 0.4984, 0.9951, 0.999], ["Si", 0.6648, 0.3352, 0.9993], ["Si", 0.8351, 0.6647, 0.001], ["Si", 0.8314, 0.1639, 0.9998], ["C", 0.1642, 0.6643, 0.014], ["C", 0.3338, 0.998, 0.0127], ["C", 0.1657, 0.1616, 0.0147], ["C", 0.3313, 0.4949, 0.013], ["C", 0.4974, 0.8281, 0.0129], ["C", 0.4997, 0.3348, 0.0129], ["C", 0.6695, 0.6674, 0.0138], ["C", 0.8324, 0.9974, 0.0135], ["C", 0.6637, 0.1656, 0.0126], ["C", 0.8316, 0.4972, 0.0144], ["C", 0.9991, 0.8313, 0.0143], ["C", 0.9996, 0.3297, 0.0136], ["Si", 0.1663, 0.6664, 0.0555], ["Si", 0.3338, 0.9997, 0.055], ["Si", 0.1665, 0.1659, 0.0557], ["Si", 0.333, 0.4988, 0.055], ["Si", 0.4994, 0.8322, 0.055], ["Si", 0.4999, 0.3338, 0.0549], ["Si", 0.6673, 0.6671, 0.0554], ["Si", 0.8332, 0.9992, 0.0552], ["Si", 0.6655, 0.1665, 0.0549], ["Si", 0.8327, 0.4994, 0.0557], ["Si", 0.9998, 0.8331, 0.0557], ["Si", 1.0, 0.3324, 0.0554], ["C", 0.1667, 0.5, 0.0692], ["C", 0.3333, 0.8333, 0.0692], ["C", 0.1667, 1.0, 0.0692], ["C", 0.3333, 0.3333, 0.0692], ["C", 0.5, 0.6667, 0.0692], ["C", 0.5, 0.1667, 0.0692], ["C", 0.6667, 0.5, 0.0692], ["C", 0.8333, 0.8333, 0.0692], ["C", 0.6667, 1.0, 0.0692], ["C", 0.8333, 0.3333, 0.0692], ["C", 0.0, 0.6667, 0.0692], ["C", 0.0, 0.1667, 0.0692], ["Si", 0.1667, 0.5, 0.1109], ["Si", 0.3333, 0.8333, 0.1109], ["Si", 0.1667, 1.0, 0.1109], ["Si", 0.3333, 0.3333, 0.1109], ["Si", 0.5, 0.6667, 0.1109], ["Si", 0.5, 0.1667, 0.1109], ["Si", 0.6667, 0.5, 0.1109], ["Si", 0.8333, 0.8333, 0.1109], ["Si", 0.6667, 1.0, 0.1109], ["Si", 0.8333, 0.3333, 0.1109], ["Si", 0.0, 0.6667, 0.1109], ["Si", 0.0, 0.1667, 0.1109], ["C", 0.1667, 0.6667, 0.1248], ["C", 0.3333, 0.0, 0.1248], ["C", 0.1667, 0.1667, 0.1248], ["C", 0.3333, 0.5, 0.1248], ["C", 0.5, 0.8333, 0.1248], ["C", 0.5, 0.3333, 0.1248], ["C", 0.6667, 0.6667, 0.1248], ["C", 0.8333, 0.0, 0.1248], ["C", 0.6667, 0.1667, 0.1248], ["C", 0.8333, 0.5, 0.1248], ["C", 0.0, 0.8333, 0.1248], ["C", 0.0, 0.3333, 0.1248], ["Si", 0.1667, 0.6667, 0.1664], ["Si", 0.3333, 0.0, 0.1664], ["Si", 0.1667, 0.1667, 0.1664], ["Si", 0.3333, 0.5, 0.1664], ["Si", 0.5, 0.8333, 0.1664], ["Si", 0.5, 0.3333, 0.1664], ["Si", 0.6667, 0.6667, 0.1664], ["Si", 0.8333, 0.0, 0.1664], ["Si", 0.6667, 0.1667, 0.1664], ["Si", 0.8333, 0.5, 0.1664], ["Si", 0.0, 0.8333, 0.1664], ["Si", 0.0, 0.3333, 0.1664], ["C", 1.0, 0.5, 0.1801], ["C", 0.1667, 0.8333, 0.1801], ["C", 0.0, 0.0, 0.1801], ["C", 0.1667, 0.3333, 0.1801], ["C", 0.3333, 0.6667, 0.1801], ["C", 0.3333, 0.1667, 0.1801], ["C", 0.5, 0.5, 0.1801], ["C", 0.6667, 0.8333, 0.1801], ["C", 0.5, 1.0, 0.1801], ["C", 0.6667, 0.3333, 0.1801], ["C", 0.8333, 0.6667, 0.1801], ["C", 0.8333, 0.1667, 0.1801], ["Si", 1.0, 0.5, 0.2218], ["Si", 0.1667, 0.8333, 0.2218], ["Si", 0.0, 0.0, 0.2218], ["Si", 0.1667, 0.3333, 0.2218], ["Si", 0.3333, 0.6667, 0.2218], ["Si", 0.3333, 0.1667, 0.2218], ["Si", 0.5, 0.5, 0.2218], ["Si", 0.6667, 0.8333, 0.2218], ["Si", 0.5, 1.0, 0.2218], ["Si", 0.6667, 0.3333, 0.2218], ["Si", 0.8333, 0.6667, 0.2218], ["Si", 0.8333, 0.1667, 0.2218], ["C", 0.1667, 0.6667, 0.2357], ["C", 0.3333, 0.0, 0.2357], ["C", 0.1667, 0.1667, 0.2357], ["C", 0.3333, 0.5, 0.2357], ["C", 0.5, 0.8333, 0.2357], ["C", 0.5, 0.3333, 0.2357], ["C", 0.6667, 0.6667, 0.2357], ["C", 0.8333, 0.0, 0.2357], ["C", 0.6667, 0.1667, 0.2357], ["C", 0.8333, 0.5, 0.2357], ["C", 0.0, 0.8333, 0.2357], ["C", 0.0, 0.3333, 0.2357], ["H", 0.1667, 0.6667, 0.2593], ["H", 0.3333, 0.0, 0.2593], ["H", 0.1667, 0.1667, 0.2593], ["H", 0.3333, 0.5, 0.2593], ["H", 0.5, 0.8333, 0.2593], ["H", 0.5, 0.3333, 0.2593], ["H", 0.6667, 0.6667, 0.2593], ["H", 0.8333, 0.0, 0.2593], ["H", 0.6667, 0.1667, 0.2593], ["H", 0.8333, 0.5, 0.2593], ["H", 0.0, 0.8333, 0.2593], ["H", 0.0, 0.3333, 0.2593], ["O", 0.2341, 0.4335, 0.7493], ["O", 0.5321, 0.6735, 0.9068], ["O", 0.5701, 0.5244, 0.7826], ["Al", 0.7786, 0.4476, 0.7287], ["O", 0.995, 0.1329, 0.8762], ["Al", 0.0018, 0.8222, 0.9386], ["O", 0.8321, 0.8031, 0.9206], ["O", 0.0427, 0.6241, 0.8615], ["Zn", 0.2558, 0.0174, 0.6733], ["Zn", 0.9481, 0.2771, 0.7996], ["Al", 0.7216, 0.1456, 0.7553], ["O", 0.7205, 0.0329, 0.91], ["O", 0.3625, 0.4706, 0.6914], ["O", 0.0428, 0.1793, 0.8171], ["O", 0.2695, 0.7073, 0.9056], ["O", 0.0711, 0.4165, 0.9051], ["O", 0.5039, 0.9784, 0.9616], ["Zn", 0.1431, 0.4613, 0.947], ["O", 0.3102, 0.407, 0.8045], ["Al", 0.0089, 0.0574, 0.6781], ["Zn", 0.5976, 0.5603, 0.8817], ["Zn", 0.972, 0.0754, 0.7379], ["Al", 0.6927, 0.1036, 0.8307], ["Al", 0.9117, 0.7616, 0.8076], ["O", 0.8374, 0.1618, 0.6391], ["O", 0.5273, 0.5359, 0.6396], ["O", 0.7835, 0.3729, 0.9142], ["Zn", 0.3087, 0.8117, 0.944], ["Al", 0.4137, 0.5391, 0.7703], ["Al", 0.677, 0.862, 0.7138], ["O", 0.1672, 0.3555, 0.64], ["Zn", 0.9323, 0.3461, 0.6684], ["O", 0.9575, 0.4759, 0.73], ["O", 0.5249, 0.5397, 0.9637], ["O", 0.9218, 0.2259, 0.7533], ["Al", 0.3812, 0.6519, 0.8885], ["O", 0.1542, 0.8288, 0.9639], ["O", 0.1544, 0.2994, 0.9638], ["O", 0.9821, 0.6602, 0.6918], ["O", 0.7537, 0.9754, 0.8387], ["O", 0.2856, 0.4649, 0.8683], ["Al", 0.6111, 0.262, 0.6753], ["O", 0.1007, 0.206, 0.7039], ["O", 0.281, 0.1043, 0.8055], ["O", 0.142, 0.9816, 0.919], ["O", 0.6653, 0.8353, 0.9622], ["O", 0.6653, 0.4176, 0.6979], ["Al", 0.4082, 0.8305, 0.6652], ["Al", 0.6806, 0.6899, 0.6536], ["O", 0.2283, 0.7734, 0.8138], ["O", 0.7383, 0.2065, 0.6845], ["Zn", 0.8742, 0.4638, 0.8435], ["O", 0.6821, 0.8428, 0.6381], ["O", 0.4222, 0.7223, 0.8528], ["Al", 0.7056, 0.6923, 0.7593], ["O", 0.6577, 0.3266, 0.6398], ["O", 0.1231, 0.4954, 0.6872], ["O", 0.9839, 0.5137, 0.6391], ["Al", 0.143, 0.311, 0.8879], ["O", 0.3509, 0.0255, 0.7508], ["O", 0.4385, 0.6857, 0.8011], ["Al", 0.1194, 0.6366, 0.7089], ["Al", 0.6174, 0.4723, 0.8152], ["O", 0.2831, 0.0318, 0.862], ["Al", 0.1729, 0.1467, 0.9454], ["O", 0.6464, 0.5117, 0.9171], ["O", 0.8158, 0.1478, 0.9643], ["O", 0.4684, 0.1879, 0.9073], ["O", 0.4501, 0.1321, 0.6945], ["O", 0.3384, 0.6671, 0.6424], ["O", 0.2052, 0.6971, 0.7464], ["Al", 0.2019, 0.9939, 0.7726], ["O", 0.564, 0.5733, 0.8413], ["O", 0.8041, 0.2623, 0.852], ["Zn", 0.1324, 0.8321, 0.8504], ["Al", 0.4102, 0.1204, 0.8324], ["Zn", 0.9028, 0.773, 0.7108], ["Al", 0.9452, 0.0361, 0.8418], ["Al", 0.3795, 0.5419, 0.8332], ["O", 0.6547, 0.2658, 0.7452], ["O", 0.2845, 0.7987, 0.6937], ["O", 0.8494, 0.6629, 0.9642], ["O", 0.0039, 0.0177, 0.6406], ["O", 0.0576, 0.807, 0.7818], ["O", 0.3277, 0.1731, 0.9642], ["Zn", 0.8006, 0.2264, 0.895], ["Al", 0.8581, 0.5109, 0.9434], ["O", 0.2328, 0.2421, 0.9095], ["O", 0.9924, 0.6562, 0.9208], ["O", 0.4969, 0.005, 0.8294], ["O", 0.5075, 0.9849, 0.6412], ["O", 0.5454, 0.3009, 0.8307], ["Zn", 0.5517, 0.5145, 0.7062], ["Al", 0.6461, 0.669, 0.9371], ["O", 0.0159, 0.9952, 0.964], ["O", 0.7797, 0.79, 0.793], ["O", 0.9848, 0.4844, 0.9651], ["O", 0.0722, 0.9486, 0.694], ["Al", 0.7117, 0.0392, 0.6666], ["O", 0.6958, 0.7118, 0.6915], ["Al", 0.2643, 0.3396, 0.7185], ["O", 0.8178, 0.8691, 0.7382], ["Al", 0.2015, 0.2177, 0.7973], ["O", 0.5394, 0.6631, 0.7422], ["O", 0.3292, 0.1545, 0.6415], ["O", 0.0473, 0.4849, 0.7874], ["Al", 0.1285, 0.6788, 0.7816], ["O", 0.978, 0.8855, 0.8379], ["O", 0.5629, 0.8792, 0.6861], ["Al", 0.4658, 0.1936, 0.7314], ["Al", 0.9918, 0.673, 0.6543], ["Zn", 0.6461, 0.7825, 0.8209], ["O", 0.7387, 0.1604, 0.7948], ["Zn", 0.4027, 0.8856, 0.7305], ["Al", 0.6731, 0.9994, 0.9472], ["O", 0.3052, 0.6445, 0.9637], ["O", 0.8307, 0.0079, 0.69], ["O", 0.1541, 0.8206, 0.6401], ["O", 0.8355, 0.6769, 0.639], ["Al", 0.6031, 0.3305, 0.9253], ["Al", 0.2594, 0.4952, 0.6648], ["Al", 0.289, 0.1056, 0.8976], ["Zn", 0.8613, 0.9723, 0.9033], ["O", 0.795, 0.6075, 0.7434], ["Al", 0.0564, 0.417, 0.7506], ["O", 0.6773, 0.3626, 0.963], ["Al", 0.3991, 0.811, 0.8226], ["Al", 0.0804, 0.5947, 0.8974], ["O", 0.8137, 0.5726, 0.8188], ["O", 0.1298, 0.1086, 0.7651], ["O", 0.4046, 0.3188, 0.734], ["O", 0.616, 0.9703, 0.7402]]}, "definitions": "The barrier for holes is the channel's valence edge less the insulator's, and that for electrons is the insulator's conduction edge less the channel's. By our own rule, the glass's valence edge passes over one filled level for every 20 anions, which in oxides usually puts it 0.2 to 0.7 eV under the highest, and with nitrogen can put it further. Its conduction edge passes over up to as many empty levels that are spread over fewer than ten atoms.", "run_times": ["r²SCAN and HSE06 on the channel's crystal (8 atoms): 8 s on 16 vCPUs (Intel Xeon).", "melt, quench and vibrations of the glass with PET-MAD, 6 runs (127 atoms): 2,725 to 2,866 s each on 4 vCPUs (AMD EPYC).", "r²SCAN relaxation of the glass in the DFT code, 6 runs (127 atoms): 168 to 658 s each on 16 vCPUs (AMD EPYC, Intel Xeon).", "levels of the glass in the DFT code, once with HSE06 and twice with dielectric-dependent PBE0, 6 runs (127 atoms): 252 to 1,050 s each on 16 vCPUs (AMD EPYC, Intel Xeon).", "melt and quench of the insulator on the channel with PET-MAD, 10 runs (300 atoms): 1,037 to 1,788 s each on 16 vCPUs (AMD EPYC, Intel Xeon).", "r²SCAN relaxation of the stack in the DFT code, 10 runs (396 atoms): 313 to 825 s each on 16 vCPUs (Intel Xeon)."]}